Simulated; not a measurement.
{"material": "amorphous SiO₂/largely crystalline HfO₂ with an oxide layer of Sm, at 10.9×10¹⁴ cations/cm²", "family": "thinner and thicker dipole layers between amorphous silica and largely crystalline hafnia", "design": {"dopant": "Sm", "codopant": null, "share": 50, "cations": 12}, "added_cations_1e14_per_cm2": {"Sm": 10.88}, "method": "Learned potentials made this structure. NEP89 quenched the two films, and PET-MAD relaxed them, and then, with every mass set to 25 u, melted the middle of the stack at 5000 K, held it at 3200 K for 4.5 ps, cooled it to 1400 K in 9 ps and then to 100 K, and relaxed it. r²SCAN in our DFT code at 500 eV (PAW, Γ point, dipole correction) then relaxed it for up to 12 steps, towards 0.12 eV/Å. Atoms tagged 0 stayed where the potentials put them, and those tagged 2 moved as one body. The undoped stacks' and crystalline oxides' values were calculated beforehand in our DFT code, with the same PAW files. A threshold shift is the vacuum step of a blank, which is the same stack with a layer of HfO₂, less this stack's. The learned potential is poor for open 4f shells, so it melted Y in place of Sm, and only the DFT relaxation tells the two apart. There Sm is trivalent, with its 4f electrons held in the core, so their levels are left out of the gap. The blank's layer has as many cations as this one. What HSE06 adds to the blank is taken from a blank with eight. No cell was tested for whether bonds still join the silica to the hafnia.", "check_against_measurements": "At this dose the method failed its check. With La, Al and Y, mean shifts from the blank were 0.37 V off, where predicting no shift gives 0.29, though the three came out in the measured order. From the stack with no layer, which wasn't the check's zero, they were 0.20 V off. The measured values were interpolated or scaled from other doses, and the other elements and quantities are unchecked at this one. No measured shift was compared for Sm.", "limits": "There is no silicon channel, gate metal or fixed charge, and the layer was put at the interface by hand. The potentials have no explicit long-range electrostatics. PET-MAD's energies favour large dipoles more than r²SCAN's do, so it probably exaggerates differences between layers. The slab's free faces can set its gap. The melt's height is fixed by an assumed volume for each oxide, which the added thickness mostly repeats.", "note": "This is one small glass. Its step scatters from glass to glass by 0.6 to 1.2 V, depending on the layer, so only the mean of many is a prediction. A state's shares are as our DFT code divides it among the atoms, and another division would give other shares.", "caution": "Some of these results are doubtful; see the notes after them.", "zero_of_the_shifts": "The blank only adds HfO₂ to HfO₂, which should shift nothing, yet its vacuum step lies 0.41 ± 0.05 V from that of the stack with no layer, for an unknown cause. So the zero of these shifts is unsure by about that much, and those from the blank were mostly more negative than the measured ones.", "threshold_shift_of_all_cells_V": {"mean": -0.687, "standard_error": 0.083, "cells": 125, "mean_from_the_stack_with_no_layer": -0.275}, "r2SCAN": {"vacuum_step_hafnia_less_silica_eV": -0.797, "slab_gap_eV": 3.874, "highest_filled_state_shares": {"O": 0.95, "Si": 0.0, "Hf": 0.04, "Sm": 0.0}, "lowest_empty_state_shares": {"O": 0.58, "Si": 0.03, "Hf": 0.03, "Sm": 0.36}, "threshold_shift_V": -0.811, "largest_force_left_eV_per_angstrom": 0.116, "dopants": {"Sm": {"effective_coordination_number": 5.32, "oxygen_bond_angstrom": 2.307, "share_of_its_oxygens_on_Si": 0.44, "share_of_its_oxygens_on_Hf": 0.54}}, "Si_O_Si_bridges": 40, "oxygens_on_one_Si": 17, "O_O_bonds": 0}, "structure_from_the_learned_potentials": {"cell_angstrom": [10.5, 10.5, 31.0], "elements": "O Si O O O O Si O O O Si O O O Si O O Si O Si O Si O O O Si O Si Si O Si Si O O O O Si O O O O O Si O O O O O Si Si Si Si O O O O O O O O Si O O Si Si Si O O Si O Si O Hf O O O Hf Hf Hf O O O Hf Hf O O O Hf Hf O O Hf O O O O Hf O O Hf Hf Hf O O O O O O Hf O Hf O O O O O Hf O Hf Hf O Hf O Hf O O O O O O Hf O Hf O O O O O Hf Hf O O O O O O O O O O Sm O O O O O O Sm Sm Sm Sm O O Sm Sm Sm Sm Sm O O Sm O O Sm", "tags": "101011110110010110111010100010111101110000100001001010100100000101101100222222211122122112121111122112221122211121212121212121212211221212111211111111111111111111111111111111", "positions_angstrom": [[4.668, 3.478, 11.349], [9.276, 6.598, 8.841], [1.675, 10.036, 10.646], [2.996, 5.014, 5.124], [9.576, 2.064, 10.169], [1.653, 5.93, 21.889], [0.345, 5.653, 17.093], [0.059, 8.382, 12.067], [1.563, 6.036, 6.855], [8.658, 6.338, 10.328], [1.196, 9.508, 12.114], [9.256, 2.443, 7.409], [2.486, 1.594, 8.849], [6.247, 1.344, 13.87], [8.118, 1.306, 7.298], [0.611, 0.382, 12.877], [10.45, 1.474, 15.276], [5.619, 5.34, 8.395], [3.507, 1.236, 11.186], [2.847, 0.389, 9.922], [8.424, 2.786, 13.227], [3.418, 9.474, 7.378], [2.94, 3.395, 13.116], [8.483, 7.932, 8.323], [2.706, 8.13, 16.228], [4.455, 5.193, 5.827], [5.246, 6.572, 5.465], [1.819, 4.564, 6.192], [10.14, 0.274, 14.163], [4.248, 5.209, 7.485], [3.185, 2.785, 11.635], [0.238, 3.241, 10.274], [0.08, 4.224, 16.286], [1.704, 3.073, 10.96], [0.328, 7.123, 8.788], [4.6, 5.634, 13.685], [7.612, 1.413, 13.027], [2.149, 5.843, 14.123], [0.644, 3.569, 8.696], [4.739, 2.2, 7.541], [10.146, 8.079, 6.414], [4.772, 8.794, 6.803], [8.739, 5.377, 11.633], [6.522, 4.073, 7.876], [7.016, 1.912, 6.264], [3.622, 9.763, 8.981], [6.17, 6.789, 7.923], [7.534, 0.959, 11.448], [5.922, 2.996, 6.785], [5.887, 7.631, 6.55], [7.94, 1.837, 10.148], [8.675, 8.676, 6.897], [9.005, 6.037, 13.106], [8.685, 10.321, 6.946], [9.93, 4.353, 11.195], [0.257, 4.085, 6.089], [2.465, 3.141, 6.713], [10.073, 9.389, 18.389], [2.119, 8.528, 7.231], [7.323, 1.287, 8.712], [10.026, 3.853, 7.542], [3.101, 0.407, 6.645], [5.366, 3.873, 5.525], [2.917, 4.424, 18.724], [0.922, 7.451, 7.294], [6.041, 4.199, 10.953], [7.16, 3.246, 10.322], [9.201, 5.213, 7.942], [3.312, 4.654, 14.118], [5.511, 5.37, 9.973], [3.167, 1.871, 7.393], [7.318, 8.254, 6.06], [9.727, 2.389, 24.346], [8.372, 9.393, 25.807], [3.121, 5.889, 25.816], [8.372, 5.888, 25.808], [9.74, 5.888, 24.339], [7.07, 4.136, 25.445], [9.739, 9.39, 24.338], [1.682, 9.353, 21.92], [1.507, 7.69, 19.891], [6.828, 0.726, 19.938], [1.825, 7.639, 25.446], [7.077, 7.64, 25.438], [9.499, 5.918, 22.179], [8.313, 0.653, 23.856], [5.922, 2.391, 25.874], [8.061, 4.108, 21.73], [2.819, 7.653, 21.768], [3.063, 4.131, 23.865], [0.006, 6.959, 16.16], [1.817, 0.641, 25.453], [7.005, 5.894, 21.93], [4.1, 0.81, 20.122], [4.183, 5.795, 22.198], [7.606, 9.464, 17.177], [1.056, 2.381, 16.875], [0.669, 2.389, 25.876], [5.592, 4.137, 24.061], [5.529, 2.394, 20.378], [0.165, 2.32, 20.465], [4.487, 5.889, 24.344], [0.344, 4.137, 24.063], [5.932, 5.894, 25.866], [6.764, 4.012, 20.099], [9.469, 2.322, 22.184], [3.076, 7.641, 23.862], [5.591, 0.643, 24.062], [4.475, 2.39, 24.353], [7.634, 1.866, 16.429], [2.831, 0.658, 21.726], [3.971, 3.883, 20.111], [5.933, 9.388, 25.868], [4.304, 9.403, 18.297], [5.602, 7.641, 24.05], [1.419, 0.62, 20.151], [7.07, 0.642, 25.445], [1.869, 5.538, 17.672], [4.487, 9.391, 24.346], [0.233, 9.432, 20.472], [3.113, 2.392, 25.834], [0.163, 5.902, 20.458], [8.314, 4.13, 23.857], [2.832, 4.165, 21.799], [0.68, 5.893, 25.87], [9.605, 4.108, 20.382], [3.121, 9.392, 25.818], [1.657, 2.479, 21.843], [0.343, 0.644, 24.062], [3.062, 0.653, 23.867], [3.866, 0.79, 17.939], [4.832, 0.75, 16.199], [1.819, 4.136, 25.452], [8.364, 2.391, 25.825], [9.465, 7.658, 20.304], [0.354, 7.64, 24.053], [9.386, 0.665, 20.263], [8.327, 7.641, 23.852], [8.019, 0.616, 21.781], [8.036, 7.62, 21.764], [9.506, 9.427, 22.175], [0.679, 9.386, 25.869], [4.218, 2.405, 22.184], [5.86, 8.106, 14.589], [6.905, 7.586, 19.772], [2.679, 2.984, 17.94], [2.007, 0.61, 17.032], [5.271, 2.292, 18.275], [4.165, 9.461, 22.174], [6.978, 9.354, 21.889], [3.665, 7.686, 14.355], [8.525, 0.24, 13.836], [4.148, 5.51, 18.394], [7.02, 4.603, 15.481], [10.282, 2.16, 18.286], [10.383, 9.306, 14.822], [6.925, 2.338, 21.966], [8.744, 3.293, 15.264], [3.178, 7.46, 18.274], [0.914, 9.227, 16.656], [5.546, 2.89, 16.149], [2.334, 8.792, 13.083], [7.071, 5.021, 11.987], [8.328, 0.763, 18.204], [6.692, 6.102, 14.022], [6.527, 10.152, 15.363], [5.441, 9.381, 20.275], [0.338, 7.186, 13.802], [3.692, 3.917, 15.493], [4.143, 7.575, 20.279], [5.497, 5.799, 20.319], [1.649, 4.398, 19.884], [9.88, 5.911, 18.386], [8.531, 7.769, 18.261]]}, "structure_after_r2SCAN": {"cell_angstrom": [10.5, 10.5, 31.0], "elements": "O Si O O O O Si O O O Si O O O Si O O Si O Si O Si O O O Si O Si Si O Si Si O O O O Si O O O O O Si O O O O O Si Si Si Si O O O O O O O O Si O O Si Si Si O O Si O Si O Hf O O O Hf Hf Hf O O O Hf Hf O O O Hf Hf O O Hf O O O O Hf O O Hf Hf Hf O O O O O O Hf O Hf O O O O O Hf O Hf Hf O Hf O Hf O O O O O O Hf O Hf O O O O O Hf Hf O O O O O O O O O O Sm O O O O O O Sm Sm Sm Sm O O Sm Sm Sm Sm Sm O O Sm O O Sm", "tags": "101011110110010110111010100010111101110000100001001010100100000101101100222222211122122112121111122112221122211121212121212121212211221212111211111111111111111111111111111111", "positions_angstrom": [[4.6, 3.398, 11.247], [9.276, 6.598, 8.841], [1.594, 9.963, 10.515], [2.996, 5.014, 5.124], [9.583, 2.006, 10.141], [2.002, 5.393, 21.893], [0.644, 5.185, 17.074], [0.062, 8.145, 11.866], [1.563, 6.036, 6.855], [8.611, 6.291, 10.294], [1.178, 9.283, 11.946], [9.256, 2.443, 7.409], [2.486, 1.594, 8.849], [6.37, 1.242, 13.857], [8.118, 1.306, 7.298], [0.645, 0.107, 12.812], [10.681, 0.963, 15.337], [5.619, 5.34, 8.395], [3.479, 1.101, 11.171], [2.794, 0.343, 9.887], [8.558, 2.641, 13.16], [3.418, 9.474, 7.378], [2.991, 3.087, 13.132], [8.483, 7.932, 8.323], [2.871, 7.775, 16.075], [4.455, 5.193, 5.827], [5.246, 6.572, 5.465], [1.819, 4.564, 6.192], [10.222, -0.069, 14.116], [4.248, 5.209, 7.485], [3.17, 2.645, 11.604], [0.239, 3.179, 10.25], [0.415, 3.784, 16.227], [1.682, 2.986, 10.969], [0.328, 7.123, 8.788], [4.741, 5.229, 13.735], [7.709, 1.285, 12.994], [2.279, 5.54, 14.003], [0.644, 3.569, 8.696], [4.739, 2.2, 7.541], [10.146, 8.079, 6.414], [4.772, 8.794, 6.803], [8.699, 5.28, 11.558], [6.522, 4.073, 7.876], [7.016, 1.912, 6.264], [3.622, 9.763, 8.981], [6.17, 6.789, 7.923], [7.587, 0.831, 11.417], [5.922, 2.996, 6.785], [5.887, 7.631, 6.55], [7.951, 1.772, 10.153], [8.675, 8.676, 6.897], [9.016, 5.866, 13.042], [8.685, 10.321, 6.946], [9.929, 4.313, 11.119], [0.257, 4.085, 6.089], [2.465, 3.141, 6.713], [10.38, 8.903, 18.414], [2.119, 8.528, 7.231], [7.323, 1.287, 8.712], [10.026, 3.853, 7.542], [3.101, 0.407, 6.645], [5.366, 3.873, 5.525], [3.268, 3.916, 18.722], [0.922, 7.451, 7.294], [5.997, 4.116, 10.927], [7.12, 3.148, 10.332], [9.201, 5.213, 7.942], [3.392, 4.332, 14.132], [5.5, 5.327, 9.971], [3.167, 1.871, 7.393], [7.318, 8.254, 6.06], [10.094, 1.846, 24.368], [8.74, 8.85, 25.828], [3.489, 5.346, 25.838], [8.739, 5.345, 25.83], [10.107, 5.345, 24.361], [7.438, 3.593, 25.467], [10.107, 8.847, 24.359], [2.03, 8.816, 21.926], [1.822, 7.164, 19.897], [7.181, 0.227, 20.045], [2.192, 7.095, 25.468], [7.444, 7.096, 25.459], [9.877, 5.388, 22.194], [8.681, 0.11, 23.878], [6.29, 1.848, 25.896], [8.445, 3.553, 21.766], [3.16, 7.116, 21.779], [3.431, 3.588, 23.887], [0.202, 6.51, 16.201], [2.185, 0.098, 25.475], [7.393, 5.341, 21.958], [4.423, 0.289, 20.168], [4.538, 5.265, 22.214], [7.892, 9.075, 17.139], [1.422, 1.971, 16.82], [1.037, 1.846, 25.897], [5.96, 3.593, 24.083], [5.88, 1.853, 20.483], [0.529, 1.778, 20.467], [4.855, 5.346, 24.365], [0.711, 3.593, 24.085], [6.299, 5.351, 25.888], [7.173, 3.403, 20.128], [9.848, 1.782, 22.208], [3.443, 7.098, 23.884], [5.959, 0.1, 24.083], [4.843, 1.847, 24.374], [7.795, 1.508, 16.422], [3.164, 0.113, 21.755], [4.32, 3.379, 20.114], [6.3, 8.844, 25.889], [4.652, 8.955, 18.192], [5.97, 7.098, 24.071], [1.786, 0.07, 20.14], [7.438, 0.099, 25.467], [2.169, 5.054, 17.643], [4.854, 8.848, 24.367], [0.574, 8.892, 20.474], [3.481, 1.849, 25.856], [0.505, 5.381, 20.457], [8.682, 3.587, 23.879], [3.185, 3.652, 21.819], [1.048, 5.349, 25.892], [9.986, 3.563, 20.411], [3.488, 8.849, 25.839], [2.026, 1.953, 21.823], [0.711, 0.1, 24.084], [3.43, 0.11, 23.889], [4.149, 0.344, 17.995], [4.972, 0.522, 16.199], [2.186, 3.593, 25.474], [8.731, 1.848, 25.847], [9.809, 7.121, 20.298], [0.722, 7.097, 24.075], [9.755, 0.15, 20.287], [8.694, 7.098, 23.874], [8.394, 0.082, 21.825], [8.412, 7.078, 21.791], [9.881, 8.883, 22.188], [1.047, 8.843, 25.891], [4.573, 1.882, 22.214], [5.988, 7.856, 14.524], [7.264, 7.06, 19.793], [3.086, 2.497, 17.906], [2.318, 0.2, 17.039], [5.646, 1.735, 18.398], [4.508, 8.905, 22.198], [7.362, 8.809, 21.945], [3.797, 7.443, 14.131], [8.625, 0.097, 13.793], [4.514, 4.924, 18.252], [7.248, 4.388, 15.717], [10.692, 1.739, 18.272], [10.363, 8.908, 14.677], [7.289, 1.804, 22.062], [8.938, 2.974, 15.304], [3.468, 6.981, 18.158], [1.06, 8.935, 16.538], [5.628, 2.734, 16.355], [2.352, 8.548, 12.846], [7.06, 4.918, 11.937], [8.586, 0.386, 18.221], [6.859, 5.837, 14.12], [6.696, 9.927, 15.362], [5.797, 8.846, 20.28], [0.444, 6.885, 13.657], [3.637, 3.57, 15.516], [4.418, 7.03, 20.232], [5.874, 5.256, 20.297], [2.021, 3.911, 19.862], [10.206, 5.324, 18.398], [8.845, 7.242, 18.178]]}, "notes_on_the_results": {"known_limit": "Where our DFT code holds a lanthanide's 4f shell in the core, it uses pslibrary's PAW files with an added f projector. That projector was set by agreement with VASP, so a repeat in VASP isn't wholly independent. "}, "run_times": ["melt and quench of 2 cells with the learned potential PET-MAD, 64 runs (174 atoms): 2,109 to 6,602 s each on 4 vCPUs (AMD EPYC, Intel Xeon).", "r²SCAN relaxation in our DFT code, 126 runs (174 atoms): 210 to 1,578 s each on 16 vCPUs (AMD EPYC, Intel Xeon).", "HSE06 single point in our DFT code, 4 runs (174 atoms): 785 to 1,140 s each on 16 vCPUs (AMD EPYC, Intel Xeon)."]}